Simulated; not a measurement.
{"formula": "Sc4InSiC2", "space_group": "P-6m2", "property": "magnetic ground state among collinear orders", "method": {"name": "r²SCAN", "program": "dft", "known_error": "On metals with no moment on V to Ni or in an f shell in our tests, it told rightly whether a magnet has a net moment or is an antiferromagnet in 4 of 7, gave moments to 7 of 18 that have no magnetic order, and made weak magnets' moments several times too large. Its competing phases and elements may have used any of our builds. Put on one zero, their energies agreed within 0.13 meV per atom in nine of ten, but about one magnetic run in fifty ended in another state."}, "structure": {"cell": {"a": 3.324, "c": 14.614}, "sites": [["Sc", "2g", 0, 0, 0.3492], ["Sc", "2h", "1/3", "2/3", 0.1808], ["In", "1a", 0, 0, 0], ["Si", "1d", "1/3", "2/3", 0.5], ["C", "2i", "2/3", "1/3", 0.2632]], "relaxed_in": "r²SCAN", "starting_structure": "a calculated one from the Open Quantum Materials Database"}, "values": {"magnetic_order": "none", "kind_of_order_is_decided_in_this_method": true, "net_moment_μB_per_formula_unit": 0.0}, "ground_state": {"method": "r²SCAN", "program": "dft", "energy_above_hull_meV_per_atom": 79}, "notes_on_the_results": {"notes": ["No lower state came from starting with parallel spins."]}}